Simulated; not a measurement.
{"formula": "Sr2MgO2Cl2", "space_group": "I4/mmm", "property": "effective masses", "method": {"name": "r²SCAN without spin–orbit coupling or phonons, as the bare bands' conductivity masses, averaged over each edge's carriers at 300 K", "program": "The DFT code and BoltzTraP2 26.3.1", "known_error": "In our tests against HSE06 with spin–orbit coupling, r²SCAN's mean masses were 8% off for the electrons of 12 semiconductors and 13% off for the holes of nine, which were mostly too light."}, "notes": ["A carrier's mass is the harmonic mean over directions.", "The distance to the next band is the least at one k-point, among the states within 0.1 eV of the edge.", "Values are capped at 50 mₑ. A heavier mass is only rough, and the interpolation's noise can make it far too light.", "Coordinates of k are in the reciprocal axes of the conventional cell.", "The remaining notes are on the crystal's structure and ground state.", "The gap in r²SCAN is typically 20 to 30% too narrow, by our tests."], "structure": {"cell": {"a": 4.077, "c": 15.145}, "sites": [["Sr", "4e", 0, 0, 0.3936], ["Mg", "2a", 0, 0, 0], ["O", "4c", 0, 0.5, 0], ["Cl", "4e", 0, 0, 0.1794]], "relaxed_in": "r²SCAN", "starting_structure": "a calculated one from the Open Quantum Materials Database"}, "values": {"electron_mass_mₑ": 0.53, "electron_masses_by_direction_mₑ": {"in the ab plane": 0.46, "along c": 0.74}, "electron_density_of_states_mass_mₑ": 0.53, "effective_density_of_conduction_states_at_300_K_per_cm3": 9.8e+18, "conduction_bottom_at": "zone-boundary point k = (0, 0, 1)", "distance_to_the_next_conduction_band_eV": 0.57, "hole_mass_mₑ": 1.8, "hole_masses_by_direction_mₑ": {"in the ab plane": 1.2, "along c": "over 50"}, "hole_density_of_states_mass_mₑ": 3.5, "effective_density_of_valence_states_at_300_K_per_cm3": 1.6e+20, "valence_top_at": "zone-boundary point k = (0.5, 0.5, 0.5)", "distance_to_the_next_valence_band_eV": 0.48}, "ground_state": {"method": "r²SCAN", "program": "dft", "energy_above_hull_meV_per_atom": 32, "magnetic_order": "none"}, "notes_on_the_results": {"notes": ["Holes, whose edge lies at the zone-boundary point k = (0.5, 0.5, 0.5): 1.21 mₑ in the ab plane and over 100000 along c, with a harmonic mean of 1.82. Their density-of-states mass, with all bands and valleys, is 3.49 mₑ. At the edge's own wavevector, the next band lies 0.49 eV lower. Among the states within 0.1 eV of the edge, that vertical distance falls to about 0.48 eV."]}, "run_times": {"this_property": ["r²SCAN single point with band energies, 5 runs (7 atoms, 64 k-points): from 5 s (bands at 1 k-point) to 26 s (bands at 193 k-points) on 4 vCPUs (Intel Xeon), summing to 71 s.", "r²SCAN single point with band energies, 2 runs (7 atoms, 64 k-points, bands at 320 k-points): 6 to 9 s each on 16 vCPUs (Intel Xeon).", "BoltzTraP2, band interpolation and Boltzmann transport (7 atoms, 3 bands, 464 irreducible k-points): 15 s on 4 vCPUs (Intel Xeon).", "Together these used 9.7 vCPU-minutes."]}}